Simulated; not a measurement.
{"material": "amorphous Sc₃₆Al₃₅Hf₂₉ oxide", "nominal_atomic_percent": {"Al": 13.23, "Hf": 10.96, "O": 62.19, "Sc": 13.61}, "how_its_cells_were_made": "The learned potential PET-MAD-S 1.6 cooled 6 melts of about 100 atoms (starting temperature 3700 to 4400 K) at 82 to 96 K/ps, with its pressure corrected to DFT's, to 45% of their starting temperature, and then to 300 K in a few ps. VASP, in r²SCAN+rVV10 without spin, then relaxed each glass's atoms and volume at 0 K. Springs kept the hot anions from pairing. So fast a quench leaves more disorder than a real glass has, and the composition may really crystallise or unmix.", "cell": "Number 1 of 6. One cell's values scatter about the glass's.", "atoms_in_the_cell": {"Al": 13, "Hf": 11, "O": 61, "Sc": 13}, "structure": {"method": "A learned potential's quench, last relaxed in r²SCAN+rVV10 by our DFT code.", "cubic_cell_side_angstrom": 10.548, "positions_angstrom": {"Al": [[2.16, 8.97, 2.76], [4.99, 6.87, 0.03], [4.31, 2.45, 3.87], [0.93, 3.57, 0.91], [2.43, 0.86, 1.55], [7.61, 8.09, 9.51], [6.19, 4.26, 9.88], [8.53, 5.33, 7.93], [4.47, 0.32, 6.76], [2.22, 2.49, 5.91], [9.76, 3.9, 5.46], [1.78, 1.83, 8.91], [2.52, 6.14, 2.26]], "Hf": [[9.98, 0.91, 1.65], [0.8, 6.91, 5.29], [5.02, 10.01, 2.27], [6.45, 3.1, 6.78], [9.15, 2.8, 9.56], [6.49, 0.88, 9.44], [9.69, 1.17, 6.68], [10.44, 9.72, 9.08], [7.58, 1.62, 4.12], [8.76, 4.79, 2.19], [0.91, 4.56, 8.07]], "O": [[8.04, 1.46, 8.17], [1.01, 3.2, 9.76], [1.45, 5.11, 1.36], [7.68, 6.82, 8.33], [1.01, 10.34, 2.34], [9.42, 6.51, 1.38], [4.85, 3.55, 2.6], [1.25, 2.13, 1.78], [7.5, 3.38, 3.05], [6.37, 0.92, 2.71], [2.26, 6.11, 4.03], [7.82, 1.61, 0.3], [3.16, 9.69, 1.35], [2.32, 2.97, 7.63], [10.07, 2.88, 7.8], [10.18, 0.88, 10.11], [5.75, 2.29, 5.04], [5.31, 5.63, 9.36], [7.42, 5.04, 6.44], [6.87, 9.49, 8.69], [9.04, 9.64, 2.22], [5.43, 1.47, 7.71], [0.37, 0.28, 5.36], [1.94, 5.64, 6.62], [6.61, 7.62, 0.36], [3.75, 1.16, 2.77], [8.28, 0.08, 5.3], [4.03, 7.85, 9.57], [0.96, 0.6, 7.86], [7.45, 3.93, 8.68], [9.6, 4.95, 4.06], [6.93, 4.59, 0.91], [0.55, 2.83, 5.55], [5.53, 2.67, 10.16], [3.15, 0.97, 5.76], [3.19, 3.42, 4.8], [4.17, 7.12, 6.61], [5.58, 9.87, 5.87], [9.69, 3.34, 1.04], [6.85, 7.61, 5.93], [5.0, 4.41, 6.87], [3.74, 9.0, 3.66], [5.34, 10.4, 0.24], [1.28, 8.67, 4.35], [9.92, 5.33, 6.63], [3.41, 9.84, 7.75], [9.49, 7.73, 4.81], [1.59, 6.04, 9.23], [4.21, 6.28, 1.54], [1.48, 8.67, 9.61], [8.39, 2.74, 5.75], [9.69, 4.94, 9.24], [1.66, 7.59, 1.78], [9.34, 9.75, 7.45], [9.41, 1.49, 3.39], [5.12, 6.05, 4.38], [7.49, 6.24, 3.04], [1.2, 8.12, 6.86], [2.6, 1.03, 10.24], [9.25, 8.43, 10.09], [6.29, 8.64, 3.03]], "Sc": [[5.15, 8.11, 4.8], [7.95, 7.97, 1.91], [5.84, 6.24, 7.34], [8.06, 6.34, 4.96], [0.52, 6.95, 0.22], [1.87, 9.9, 6.16], [7.4, 9.38, 6.68], [5.66, 5.34, 2.66], [3.45, 9.72, 9.85], [2.65, 7.36, 8.1], [6.3, 2.58, 1.51], [9.95, 9.67, 4.1], [3.62, 5.29, 5.49]]}}, "density": {"method": "The volume that VASP's r²SCAN+rVV10 gave after the learned potential's quench.", "known_error": "It was 4% from the measured density (root mean square) in 45 oxide glasses and dense films.", "g_per_cm3": 5.48}, "thermal_conductivity": {"method": "Calculated by the harmonic theory of Allen and Feldman, in r²SCAN+rVV10 without spin, by our plane-wave PAW DFT code. That relaxed the cell's atoms again at its volume, to 0.003 eV/Å, and found its force constants by perturbation theory, at 500 eV and Γ. They were interpolated to 4×4×4 wavevectors, with the long-ranged forces of the Born charges. A mode's diffusivity sums its couplings to the others by the heat flux, and we gave that sum's delta function a Gaussian's standard deviation of 1.3 meV, which is four spacings of the lower half of the modes. The modes have Bose–Einstein statistics, and the structure is frozen at every temperature. Anharmonicity, the long free paths of sound waves, any electrons' heat and a film's interfaces are left out.", "known_error": "It usually reads low, and it failed its check on films. For about 55 bulk oxide glasses at room temperature, it gave a median 0.8 of the measured value, and 0.65 to 1.1 for eight in ten. About a quarter of those were measured as diffusivities, which we multiplied by our own heat capacities. For 19 oxide and nitride films the median was 0.8 too, but that range was 0.5 to 1.6, and it predicted the changes between one laboratory's films no better than assuming none. In–Zn and In–Ga–Zn oxides read 0.45 to 0.75, and no oxide of Hf or Zr could be checked. Other temperatures are nearly unchecked, and the cold values can be much lower still, as Si₃N₄'s was at 100 K.", "cautions": ["Some of these results are doubtful; see the notes after them."], "at_300_k_w_per_m_k": 1.03, "along_x_y_and_z_at_300_k_w_per_m_k": [0.975, 1.08, 1.03], "by_temperature_w_per_m_k": {"100 K": 0.439, "150 K": 0.657, "200 K": 0.823, "250 K": 0.943, "300 K": 1.03, "400 K": 1.14, "500 K": 1.2, "600 K": 1.24}, "notes_on_the_results": {"cautions": ["In this cell, some interpolated modes away from Γ are imaginary, and are left out.", "In this cell, halving or doubling the Gaussian changes the value at 100 K by 11%."]}}, "dielectric_response": {"method": "Perturbation theory in r²SCAN+rVV10 by our DFT code, on a shifted 2×2×2 mesh, with the ions' part from the harmonic modes at Γ. One soft mode can dominate that part in a cell.", "known_error": "These weren't themselves checked against measurements. In 356 oxide cells both constants were a median 2% above those of a method in VASP, whose static constant erred by about 25% against measured oxides. That one was 1.6 to 1.8 times too high for five of nine films with much La or Zr, and only 0.4 to 0.6 of the four highest measured constants, those of Nb₂O₅, SrTa₂O₆, LaLuO₃ and a bismuth borate.", "electronic_dielectric_constant": 3.76, "static_dielectric_constant": 17.8, "mean_born_charges_e": {"Al": 2.86, "Hf": 4.73, "O": -2.25, "Sc": 3.68}}, "run_times": ["r²SCAN+rVV10 relaxation, perturbation theory with a field and Allen–Feldman sums in our DFT code (98 atoms): 518 s on 16 vCPUs (AMD EPYC)."]}